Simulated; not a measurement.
{"formula": "RbHg3Br7", "space_group": "C2/m", "property": "spin–orbit splittings at the band edges", "method": {"name": "r²SCAN with spin–orbit coupling", "program": "dft", "known_error": "In our tests on 11 semiconductors with no atom heavier than tellurium, r²SCAN's split-off energies were typically 5% under the measured ones (in Carrier and Wei, arXiv:cond-mat/0403409), while its gaps are usually too narrow, and its spin splittings have had only one test against measurement (Sakano et al., arXiv:1205.3005)."}, "notes": ["The bands, and so the gap, were made self-consistent with spin–orbit coupling, with no atom moved.", "The crystal has an inversion, which with time reversal keeps every level twofold, so no band's spins are split.", "Coordinates of k are in the reciprocal axes of the conventional cell.", "The remaining notes are on the crystal's structure and ground state.", "The gap of a halide in r²SCAN+rVV10 is typically 25 to 35% too narrow, by our tests."], "values": {"r²SCAN_gap_without_the_coupling_eV": 2.05, "r²SCAN_gap_with_the_coupling_eV": 2.02, "valence_top_at": "zone-boundary point k = (0.5, 0.5, 0)", "conduction_bottom_at": "Γ", "valence_spin_splitting_meV": 0, "valence_spin_splitting_coefficient_α_eV_Å": 0, "conduction_spin_splitting_meV": 0, "conduction_spin_splitting_coefficient_α_eV_Å": 0}, "structure": {"cell": {"a": 9.218, "b": 11.412, "c": 6.67, "beta": 95.72}, "sites": [["Rb", "2a", 0, 0, 0], ["Hg", "2b", 0, 0.5, 0], ["Hg", "4h", 0, 0.2627, 0.5], ["Br", "2c", 0, 0, 0.5], ["Br", "4i", 0.3432, 0, 0.2802], ["Br", "8j", 0.1615, 0.2838, 0.2221]], "relaxed_in": "r²SCAN+rVV10", "starting_structure": "a calculated one from the Alexandria database"}, "ground_state": {"method": "r²SCAN+rVV10", "program": "dft", "energy_above_hull_meV_per_atom": 24, "magnetic_order": "none"}, "notes_on_the_results": {"notes": ["Without the coupling, neither edge is a threefold level that lies clear of the other bands, so no split-off energy is given."]}, "run_times": {"this_property": ["r²SCAN single point, 2 runs (11 atoms): 13 s (24 k-points) and 42 s (120 k-points) on 4 vCPUs (Intel Xeon).", "r²SCAN single point with band energies, 2 runs (11 atoms, 24 k-points): 12 s (bands at 27 k-points) and 18 s (bands at 77 k-points) on 4 vCPUs (Intel Xeon 6975P-C).", "r²SCAN+SOC single point with band energies (11 atoms, 24 k-points, with a search for the band edges over many further k-points): 28 s on 16 vCPUs (Intel Xeon).", "Together these used 13 vCPU-minutes."]}}